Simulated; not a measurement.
{"formula": "MgMnPt2", "space_group": "I4/mmm", "property": "optical response and colour of a metal", "method": {"name": "r²SCAN", "program": "dft", "known_error": "In our tests on 21 metals, its reflectance near 633 nm missed the measured one by 4 percentage points in the median, but by 19 to 28 in copper, TiN and AuAl₂, and in an earlier test by 38 in VN."}, "notes": ["The spectrum is that of independent particles, without local fields or spin–orbit coupling. The free electrons' damping isn't calculated, but taken as 0.1 eV. The transitions between bands are smeared by 0.1 eV, and their lifetimes, which would smooth peaks and dips, are left out.", "A reflectance is a flat surface's at normal incidence, and the colour is that of its mirror reflection in daylight. They and ε are means over polarisations. The film is free-standing and has that mean ε, and the sunlight is AM1.5G. The sphere is far smaller than the wavelength, and a value for a range is a mean over photon energy. The dip is the lowest clear local minimum from 390 to 750 nm, and its place is only rough.", "These are the figures of the magnetic order that is given, and can change much with that order. The plasma energy and colour can be far off if the moments are false.", "The lowest plasmon is taken as the first energy at which ε₁ rises through zero with an ε₂ under 2, or under 5 if that zero is sharp. The strongest peak of energy loss can lie far higher. Over 8 eV ε₁ often grazes zero, so the plasmon can be many eV wide, and another zero could have counted. Its energy hasn't been tested against measurement.", "The remaining notes are on the crystal's structure and ground state.", "r²SCAN can give a metal moments that are too large, or that the real one lacks, and can choose the wrong order."], "values": {"unscreened_plasma_energy_of_free_electrons_eV": 4.39, "least_unscreened_plasma_energy_over_polarisations_eV": 3.98, "polarisation_of_plasmon_and_onset": "along c", "lowest_plasmon_eV": 16.12, "interband_onset_eV": null, "reflectance_percent": {"450 nm": 62, "550 nm": 59, "633 nm": 61, "650 nm": 62}, "permittivity_at_633_nm": {"ε1": -5.7, "ε2": 24}, "dip_in_reflectance": {"wavelength_nm": 490, "reflectance_percent": 57}, "interband_ε2": {"0.5 eV": 29, "0.75 eV": 51, "1 eV": 63, "1.25 eV": 39, "1.5 eV": 34, "2 eV": 23, "3 eV": 13, "5 eV": 7.5}, "plasmonic_quality_−ε1/ε2_at_633_nm": 0.23, "colour_CIELAB": {"L*": 81, "a*": 3, "b*": -2, "C*": 3}, "sunlight_absorbed_by_an_opaque_piece_percent": 36, "daylight_through_a_10_nm_film_percent": 20, "width_of_hyperbolic_range_eV": 0.0, "absorption_of_a_small_sphere_in_water_um2_per_um3": {"400 to 700 nm": 14, "700 to 1350 nm": 3.8}, "mean_interband_ε2_from_800_to_2500_nm": 45}, "structure": {"cell": {"a": 4.125, "c": 7.119}, "sites": [["Mg", "2a", 0, 0, 0], ["Mn", "2b", 0, 0, 0.5], ["Pt", "4d", 0, 0.5, 0.25]], "relaxed_in": "r²SCAN", "starting_structure": "a calculated one from the Open Quantum Materials Database"}, "ground_state": {"method": "r²SCAN", "program": "dft", "energy_above_hull_meV_per_atom": 27, "magnetic_order": "antiferromagnetic"}, "notes_on_the_results": {"notes": ["The free electrons' plasma energy is 4.39 eV (4.0 across c and 5.1 along c). The plasmon is given for light polarised along c, where the crystal conducts best. That polarisation's ε₁ first rises through zero at 0.68 eV, but with an ε₂ of 45 that is too damped to count as a plasmon. The lowest zero that is sharp, or has little loss, is the plasmon at 16.12 eV.", "Up to 8 eV, the mean ε₂ of the transitions between bands has a local peak of 68 at 0.9 eV. For light polarised along c, the ε₂ of the transitions between bands is already over 1 at 0.3 eV, the lowest energy that is looked at, so no onset is given. A clear window, in which it stays under 1 just above the plasmon, is looked for only where the plasmon lies under 5 eV.", "At 633 nm, depending on the polarisation, it reflects 63% across c and 58% along c, a contrast of 5 points.", "The absorption of a small sphere of it in water has no strong, clear peak between 0.5 and 5 eV, but rises to 59 μm² per μm³ by 5 eV. The sphere's plasmon needs ε₁ near −3.5 and a small ε₂.", "From 4.58 eV to 5.29 eV, ε₁ is negative for one polarisation and positive for another, and that is the widest of several such stretches. But to count as hyperbolic it has to be larger in size than ε₂ in both, and no such range is 0.05 eV wide. Within that stretch it comes nearest at 5.03 eV, where ε is −1.4 + 8.0i across c and 1.1 + 6.9i along c."]}, "run_times": {"this_property": ["r²SCAN single point with independent-particle optics (8 atoms, 720 k-points, 180-point k-mesh for the optics, 131 bands, k·p interpolation between the k-points, spin-polarised): 2.1 min on 4 vCPUs (AMD EPYC)."]}}